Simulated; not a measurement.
{"material": "Al(001) on TiN(110) (rock salt structure)", "family": "metal films on ceramics with which they would react", "design": {"metal": "Al(001)", "substrate": "TiN(110)"}, "interface": "Al(001) on TiN(110) (rock salt structure)", "metal_structure": "fcc", "model": "A clean film on a clean face, at 0 K. It is strained to a common cell with at least six of its atoms to a layer, and never to a smaller one or a multiple of that, even where the two lattices match, so it usually meets the face at many different sites. The work of adhesion is the work to part them, or twice the metal's surface energy if that is less. The contact angle follows from it by the Young–Dupré equation.", "method": "r²SCAN+rVV10 with PAW at 450 eV, in the DFT code. The learned potential PET-MAD searched for the face's reconstruction and the film's placing, and DFT relaxed the lowest that it found, with the ceramic's lower half held and the film's outer layers rigid. There is no dipole correction. Each material's crystal and surface energy, and an insulator's band edges, were calculated once beforehand, and aren't among this design's timed runs.", "check_against_measurements": {"summary": "This method failed its check. On 45 pairs that would react, changes in the work of adhesion were 1.3 J/m² from those of liquid drops, mostly read at second hand, where 0.45 was allowed and predicting none gives 0.94. Under half of the large changes had the right sign. The drops' works were divided by 0.78, for temperature. A real drop lies on the products of its reaction, while this film lies on the unreacted crystal. The angle was not scored, and the height and any barrier are unchecked.", "properties": {}}, "caution": "Some of these results are doubtful; see the notes after them.", "work_of_adhesion_J_per_m2": 2.39, "work_to_part_J_per_m2": 2.9, "work_to_part_before_sides_relax_J_per_m2": 3.6, "work_to_part_by_PET_MAD_J_per_m2": 2.56, "given_back_as_sides_relax_J_per_m2": {"film": 0.52, "ceramic": 0.17}, "contact_angle_degrees": 0, "metal_surface_energy_J_per_m2": 1.2, "ceramic_surface_energy_mean_of_both_faces_J_per_m2": 3.23, "first_layer_above_highest_ceramic_atom_angstrom": 2.07, "first_layer_to_nearest_ceramic_atom": {"Al–Ti": {"least_angstrom": 2.72, "mean_angstrom": 2.79, "film_atoms": 10, "film_atoms_near_the_least": 10, "near_means_within_angstrom": 0.35}, "Al–N": {"least_angstrom": 1.9, "mean_angstrom": 2.64, "film_atoms": 10, "film_atoms_near_the_least": 5, "near_means_within_angstrom": 0.35}}, "in_the_top_angstrom_of_a_cell_of_the_bare_face": "1 N and 1 Ti", "area_angstrom2": 75.7, "film_principal_strains": [0.0047, -0.0527], "angle_as_laid_between_film_shortest_in_plane_bond_and_face_shortest_repeat_degrees": 27.9, "k_mesh": [4, 2, 1], "structure_relaxed_by_PET_MAD": {"cell_angstrom": [[5.975, 0.0, 0.0], [0.0, 12.675, 0.0], [0.0, 0.0, 26.973]], "elements": ["Ti", "Ti", "Ti", "Ti", "Ti", "Ti", "N", "N", "N", "N", "N", "N", "Ti", "Ti", "Ti", "Ti", "Ti", "Ti", "N", "N", "N", "N", "N", "N", "Ti", "Ti", "Ti", "Ti", "Ti", "Ti", "N", "N", "N", "N", "N", "N", "Ti", "Ti", "Ti", "Ti", "Ti", "Ti", "N", "N", "N", "N", "N", "N", "Ti", "Ti", "Ti", "Ti", "Ti", "Ti", "N", "N", "N", "N", "N", "N", "Ti", "Ti", "Ti", "Ti", "Ti", "Ti", "N", "N", "N", "N", "N", "N", "Al", "Al", "Al", "Al", "Al", "Al", "Al", "Al", "Al", "Al", "Al", "Al", "Al", "Al", "Al", "Al", "Al", "Al", "Al", "Al", "Al", "Al", "Al", "Al", "Al", "Al", "Al", "Al", "Al", "Al", "Al", "Al", "Al", "Al", "Al", "Al", "Al", "Al", "Al", "Al"], "positions_angstrom": [[1.494, 2.112, 5.639], [1.494, 6.337, 5.639], [1.494, 10.562, 5.639], [4.481, 2.112, 5.639], [4.481, 6.337, 5.639], [4.481, 10.562, 5.639], [1.494, 0.001, 5.5], [1.494, 4.226, 5.5], [1.494, 8.451, 5.5], [4.481, 0.001, 5.5], [4.481, 4.226, 5.5], [4.481, 8.451, 5.5], [5.974, -0.0, 6.86], [5.974, 4.225, 6.86], [5.974, 8.45, 6.86], [2.987, -0.0, 6.86], [2.987, 4.225, 6.86], [2.987, 8.45, 6.86], [5.975, 2.112, 6.949], [5.975, 6.338, 6.949], [5.975, 10.563, 6.949], [2.988, 2.112, 6.949], [2.988, 6.338, 6.949], [2.988, 10.563, 6.949], [1.494, 2.113, 8.447], [1.494, 6.338, 8.447], [1.494, 10.563, 8.447], [4.481, 2.113, 8.447], [4.481, 6.338, 8.447], [4.481, 10.563, 8.447], [1.494, 0.0, 8.447], [1.494, 4.225, 8.447], [1.494, 8.45, 8.447], [4.481, 0.0, 8.447], [4.481, 4.225, 8.447], [4.481, 8.45, 8.447], [-0.005, 0.006, 9.966], [-0.001, 4.227, 9.978], [0.001, 8.448, 9.947], [2.978, 0.008, 9.962], [2.986, 4.227, 9.977], [2.985, 8.446, 9.94], [-0.001, 2.116, 9.96], [0.006, 6.334, 9.949], [0.019, 10.566, 9.935], [2.985, 2.116, 9.96], [2.988, 6.333, 9.951], [2.966, 10.566, 9.935], [1.483, 2.114, 11.515], [1.491, 6.343, 11.507], [1.48, 10.566, 11.541], [4.476, 2.116, 11.519], [4.489, 6.339, 11.49], [4.476, 10.562, 11.374], [1.481, -0.007, 11.468], [1.496, 4.23, 11.477], [1.492, 8.457, 11.433], [4.472, -0.001, 11.446], [4.485, 4.227, 11.476], [4.488, 8.439, 11.411], [-0.031, 12.623, 12.903], [0.005, 4.255, 12.917], [0.002, 8.467, 12.839], [2.98, 12.63, 12.885], [2.992, 4.254, 12.92], [2.988, 8.45, 12.806], [5.969, 2.102, 12.913], [5.974, 6.378, 12.93], [5.914, 10.539, 12.909], [2.984, 2.103, 12.907], [3.001, 6.377, 12.921], [3.021, 10.548, 12.866], [7.381, 12.247, 15.25], [4.427, 10.342, 14.212], [7.683, 8.769, 15.202], [6.083, 14.719, 14.825], [10.312, 12.68, 15.332], [7.479, 17.107, 15.31], [4.548, 16.881, 15.334], [8.781, 14.763, 14.809], [5.967, 19.293, 14.86], [9.189, 19.195, 14.836], [9.119, 10.76, 17.044], [6.648, 9.558, 17.47], [4.249, 8.256, 17.197], [7.969, 13.381, 17.516], [5.548, 12.097, 17.539], [9.034, 17.168, 17.525], [6.675, 15.866, 17.487], [4.339, 14.682, 17.224], [7.799, 19.643, 17.276], [5.432, 18.418, 17.442], [7.28, 11.464, 19.479], [4.89, 10.196, 19.479], [8.475, 8.929, 19.479], [6.085, 13.999, 19.479], [9.67, 12.732, 19.479], [7.28, 17.802, 19.479], [4.89, 16.534, 19.479], [8.475, 15.267, 19.479], [6.085, 20.337, 19.479], [9.67, 19.069, 19.479], [9.073, 10.83, 21.473], [6.683, 9.563, 21.473], [4.293, 8.295, 21.473], [7.878, 13.365, 21.473], [5.488, 12.098, 21.473], [9.073, 17.168, 21.473], [6.683, 15.9, 21.473], [4.293, 14.633, 21.473], [7.878, 19.703, 21.473], [5.488, 18.436, 21.473]]}, "structure_relaxed_by_DFT": {"cell_angstrom": [[5.975, 0.0, 0.0], [0.0, 12.675, 0.0], [0.0, 0.0, 26.973]], "elements": ["Ti", "Ti", "Ti", "Ti", "Ti", "Ti", "N", "N", "N", "N", "N", "N", "Ti", "Ti", "Ti", "Ti", "Ti", "Ti", "N", "N", "N", "N", "N", "N", "Ti", "Ti", "Ti", "Ti", "Ti", "Ti", "N", "N", "N", "N", "N", "N", "Ti", "Ti", "Ti", "Ti", "Ti", "Ti", "N", "N", "N", "N", "N", "N", "Ti", "Ti", "Ti", "Ti", "Ti", "Ti", "N", "N", "N", "N", "N", "N", "Ti", "Ti", "Ti", "Ti", "Ti", "Ti", "N", "N", "N", "N", "N", "N", "Al", "Al", "Al", "Al", "Al", "Al", "Al", "Al", "Al", "Al", "Al", "Al", "Al", "Al", "Al", "Al", "Al", "Al", "Al", "Al", "Al", "Al", "Al", "Al", "Al", "Al", "Al", "Al", "Al", "Al", "Al", "Al", "Al", "Al", "Al", "Al", "Al", "Al", "Al", "Al"], "positions_angstrom": [[1.494, 2.112, 5.639], [1.494, 6.337, 5.639], [1.494, 10.562, 5.639], [4.481, 2.112, 5.639], [4.481, 6.337, 5.639], [4.481, 10.562, 5.639], [1.494, 0.001, 5.5], [1.494, 4.226, 5.5], [1.494, 8.451, 5.5], [4.481, 0.001, 5.5], [4.481, 4.226, 5.5], [4.481, 8.451, 5.5], [5.974, -0.0, 6.86], [5.974, 4.225, 6.86], [5.974, 8.45, 6.86], [2.987, -0.0, 6.86], [2.987, 4.225, 6.86], [2.987, 8.45, 6.86], [5.975, 2.112, 6.949], [5.975, 6.338, 6.949], [5.975, 10.563, 6.949], [2.988, 2.112, 6.949], [2.988, 6.338, 6.949], [2.988, 10.563, 6.949], [1.494, 2.113, 8.447], [1.494, 6.338, 8.447], [1.494, 10.563, 8.447], [4.481, 2.113, 8.447], [4.481, 6.338, 8.447], [4.481, 10.563, 8.447], [1.494, 0.0, 8.447], [1.494, 4.225, 8.447], [1.494, 8.45, 8.447], [4.481, 0.0, 8.447], [4.481, 4.225, 8.447], [4.481, 8.45, 8.447], [0.0, 0.004, 9.984], [0.004, 4.224, 9.993], [0.012, 8.444, 9.967], [2.981, 0.001, 9.986], [2.988, 4.224, 9.99], [2.982, 8.446, 9.965], [-0.002, 2.113, 9.953], [0.008, 6.332, 9.942], [0.013, 10.563, 9.93], [2.984, 2.113, 9.953], [2.991, 6.332, 9.943], [2.971, 10.562, 9.928], [1.486, 2.105, 11.492], [1.502, 6.346, 11.475], [1.492, 10.552, 11.518], [4.476, 2.109, 11.494], [4.496, 6.335, 11.459], [4.477, 10.567, 11.365], [1.482, -0.014, 11.47], [1.499, 4.226, 11.479], [1.496, 8.455, 11.428], [4.47, -0.005, 11.451], [4.487, 4.225, 11.479], [4.495, 8.446, 11.405], [-0.029, 12.616, 12.868], [0.008, 4.258, 12.896], [0.008, 8.479, 12.803], [2.978, 12.619, 12.869], [2.997, 4.252, 12.892], [3.003, 8.45, 12.78], [5.973, 2.101, 12.866], [5.982, 6.372, 12.876], [5.906, 10.535, 12.898], [2.98, 2.099, 12.863], [3.009, 6.368, 12.871], [3.039, 10.545, 12.853], [7.35, 12.173, 15.221], [4.428, 10.308, 14.226], [7.797, 8.858, 15.212], [6.048, 14.709, 14.776], [10.301, 12.643, 15.312], [7.484, 17.088, 15.276], [4.563, 16.884, 15.312], [8.802, 14.748, 14.761], [6.015, 19.307, 14.796], [9.194, 19.199, 14.777], [9.08, 10.806, 17.131], [6.614, 9.565, 17.42], [4.23, 8.278, 17.168], [7.941, 13.409, 17.439], [5.556, 12.095, 17.495], [9.038, 17.168, 17.487], [6.661, 15.889, 17.447], [4.33, 14.667, 17.236], [7.802, 19.682, 17.263], [5.438, 18.438, 17.388], [7.275, 11.459, 19.418], [4.885, 10.192, 19.418], [8.47, 8.924, 19.418], [6.08, 13.994, 19.418], [9.666, 12.727, 19.418], [7.275, 17.797, 19.418], [4.885, 16.53, 19.418], [8.47, 15.262, 19.418], [6.08, 20.332, 19.418], [9.666, 19.065, 19.418], [9.068, 10.826, 21.413], [6.678, 9.558, 21.413], [4.288, 8.29, 21.413], [7.873, 13.361, 21.413], [5.483, 12.093, 21.413], [9.068, 17.163, 21.413], [6.678, 15.896, 21.413], [4.288, 14.628, 21.413], [7.873, 19.698, 21.413], [5.483, 18.431, 21.413]]}, "work_of_adhesion_is_capped": "The calculated work to part is larger than the metal's own work of cohesion, so the work of adhesion is the latter. The work to part is the interface's, and a margin of under about 0.1 J/m² doesn't settle which would break first.", "notes_on_the_results": {"warnings": ["The first layer's atoms have moved sideways against one another by 0.7 Å in rms, so that layer has turned or rearranged under the rest of the film, and the results are for that structure. In PET-MAD this placing takes 2.56 J/m² to part, against a median of 2.50 for all 16.", "In every placing that PET-MAD tried, some atom left its layer, so this interface is not abrupt.", "By PET-MAD's energies of known phases, these two would react, by 0.18 eV an atom. This is their contact before any new phase has grown."]}, "run_times": ["search of a film's placings with PET-MAD (112 atoms): 60 s on 16 vCPUs (Intel Xeon).", "r²SCAN+rVV10 relaxation of a slab, 5 runs (40 to 112 atoms): 45 to 392 s each on 16 vCPUs (Intel Xeon)."]}